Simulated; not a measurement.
{"formula": "BaEuAu2As2", "space_group": "P-3m1", "property": "relaxed structure and formation energy", "method": {"name": "r²SCAN+rVV10", "program": "dft"}, "notes": ["A learned potential took the relaxation's first steps, and DFT finished it. No distortion of lower symmetry was looked for, except any that an order of spins or orbitals brings, so the crystal may be unstable against one.", "The values with spin–orbit coupling rest on a further run, with no atom moved and the spins started along c. All the others leave it out.", "The hull is built from a list of measured and predicted phases of these elements, in the same method. Most of those were relaxed by a learned potential and then loosely by DFT, which in a few left the potential's cell as it was.", "In our tests the cohesive energies of 22 transition metals missed by 0.4 eV per atom on average, and a compound carries its elements' errors in proportion.", "The states at the Fermi level are averaged over about 0.1 eV.", "Our list of phases has no other structure of this formula, so none was compared.", "r²SCAN can make the volume of a compound of divalent Eu 5% too small."], "caution": "Some of these results are doubtful; see the notes after them.", "values": {"formation_energy_eV_per_atom": -1.071, "energy_above_hull_meV_per_atom": 0, "cohesive_energy_eV_per_atom": 4.13, "band_gap_eV": 0.0, "states_at_fermi_level_per_eV_per_atom": 0.09, "unenhanced_sommerfeld_coefficient_mJ_per_K2_per_mol_of_atoms": 0.22, "density_g_per_cm3": 9.22, "volume_Å3_per_atom": 25.0, "magnetic_order": "ferromagnetic", "kind_of_order_is_decided_in_this_method": false, "net_moment_μB_per_formula_unit": 6.97, "formation_energy_with_spin_orbit_eV_per_atom": -1.076, "band_gap_with_spin_orbit_eV": 0.0, "states_at_fermi_level_with_spin_orbit_per_eV_per_atom": 0.14, "dimensions_of_bonding": 3, "is_polar": false, "nearest_neighbours_Å": {"Au–As": 2.6, "Eu–Au": 3.24, "Ba–As": 3.45}, "neighbours": {"Ba": "6 As at 3.45 Å [BaAs₆ octahedron, angles 82 to 98°]", "Eu": "6 Au at 3.24 Å and 6 As at 3.29 Å [EuAs₆ octahedron, angles 86 to 94°]", "Au": "3 As at 2.60 Å and 3 Eu at 3.24 Å [AuAs₃ trigonal plane]", "As": "3 Au at 2.60 Å, 3 Eu at 3.29 Å and 3 Ba at 3.45 Å"}, "shortest_distances_of_other_pairs_Å": {"Ba–Au": 3.5}, "lowest_mixture_of_other_formulas": [{"formula": "BaAuAs", "space_group": "P6_3/mmc", "share_of_atoms": 0.5, "formation_energy_eV_per_atom": -1.08, "structure_is_from": "the Materials Project"}, {"formula": "EuAuAs", "space_group": "P6_3/mmc", "share_of_atoms": 0.5, "formation_energy_eV_per_atom": -1.058, "structure_is_from": "the Materials Project"}], "energy_above_that_mixture_meV_per_atom": -2}, "structure": {"cell": {"a": 4.5, "c": 8.555}, "sites": [["Ba", "1a", 0, 0, 0], ["Eu", "1b", 0, 0, 0.5], ["Au", "2d", "1/3", "2/3", 0.2741], ["As", "2d", "1/3", "2/3", 0.7355]], "relaxed_in": "r²SCAN+rVV10", "before_relaxation": {"source": "a calculated one from the Open Quantum Materials Database", "space_group": "P-3m1", "cell": {"a": 4.545, "c": 8.543}, "sites": [["Ba", "1a", 0, 0, 0], ["Eu", "1b", 0, 0, 0.5], ["Au", "2d", "1/3", "2/3", 0.278], ["As", "2d", "1/3", "2/3", 0.734]]}}, "notes_on_the_results": {"notes": ["Through its 6 As, Ba shares faces with 2 Eu, edges with 6 Ba and 6 Au, and corners with 12 Eu and 6 Au. Through its 6 As, Eu shares faces with 2 Ba, edges with 6 Eu and 6 Au, and corners with 12 Ba and 6 Au. Through its 3 As, Au shares edges with 3 Ba and 3 Eu, and corners with 3 Ba, 3 Eu and 6 Au (Au–As–Au 120°).", "The formation energy is relative to bcc Ba, distorted bcc Eu (antiferromagnetic in r²SCAN+rVV10), fcc Au and grey As.", "The magnetic order is undecided, since the lowest states are too close to rank with confidence.", "It has no gap, as the valence and conduction bands overlap, by at least 0.58 eV. r²SCAN puts europium's filled 4f states too high, which often closes a gap, and then makes its magnetic order unreliable. In that functional the crystal's electrons nearly fill whole bands, so the real one may well be a semiconductor.", "With spin–orbit coupling it has no gap, as the valence and conduction bands, of both spins together, overlap by at least 0.40 eV. Without it there is none, as they overlap by at least 0.48 eV. The two overlaps come from different k-points, so a change in them needn't all be the coupling's.", "r²SCAN+rVV10 can choose the wrong magnetic order in a metal."], "on_the_method": {"known_error": "On compounds with a large volume per atom in our tests, it missed measured formation enthalpies by 0.06 eV per atom and volumes by 1.7% on average. Its competing phases and elements may have used any of our builds. Put on one zero, their energies agreed within 0.13 meV per atom in nine of ten, but about one magnetic run in fifty ended in another state."}}, "run_times": {"relaxation_and_ground_state": ["The learned potential PET-OMat, first guess at the structure, which DFT may not use (6 atoms): 10 s on 4 vCPUs (AMD EPYC).", "r²SCAN+rVV10 single point, 3 runs (6 atoms, spin-polarised): from 8 s (75 k-points) to 15 s (243 k-points, light settings) on 4 vCPUs (Intel Xeon), summing to 36 s.", "r²SCAN+rVV10 single point, 5 runs (spin-polarised): from 11 s to 22 s (both of those: 12 atoms, 128 k-points, light settings) on 16 vCPUs (Intel Xeon), summing to 73 s.", "r²SCAN+rVV10 relaxation (6 atoms, 320 k-points, spin-polarised, 5 steps): 12 s on 16 vCPUs (Intel Xeon).", "r²SCAN+rVV10 single point with band energies, 4 runs (6 atoms, 726 k-points, spin-polarised): from 13 s (bands at 21 k-points) to 45 s (bands at 14 k-points) on 16 vCPUs (Intel Xeon), summing to 1.8 min.", "r²SCAN+rVV10 single point with density of states (6 atoms, 196 k-points, 1,568-point k-mesh for the density of states, spin-polarised): 11 s on 16 vCPUs (Intel Xeon).", "r²SCAN+rVV10+SOC single point with density of states (6 atoms, 196 k-points, 1,568-point k-mesh for the density of states): 33 s on 16 vCPUs (Intel Xeon).", "r²SCAN+rVV10+SOC single point with band energies (6 atoms, 196 k-points, bands at 16 k-points): 19 s on 16 vCPUs (Intel Xeon).", "Together these used 71 vCPU-minutes."]}}